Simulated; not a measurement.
{"formula": "Ra2CuV2F12", "space_group": "P1", "property": "refractive index and optical absorption", "method": {"name": "r²SCAN+U by independent particles, moved to HSE06's gap, without excitons, local fields, phonons or spin–orbit coupling", "program": "dft", "known_error": "We have no test on magnets, and in our tests on 54 other crystals with direct gaps over 1.2 eV, it missed the refractive index measured below the gap by 3% on average."}, "notes": ["The onsets share the error of HSE06's gap. In our tests on 44 magnetic insulators of 3d metals, HSE06 missed the measured gap, mostly an edge of absorption, by 0.7 eV on average, and was usually too wide.", "The remaining notes are on the crystal's structure and ground state.", "Nearly all the compounds of Ra from which the hull is built are copies of like elements' compounds, so a missing competing phase is likelier than usual.", "r²SCAN+U can choose the wrong magnetic order, or give one to a crystal that really has none."], "caution": "Some of these results are doubtful; see the notes after them.", "values": {"refractive_index_at_long_wavelengths": 1.58, "electronic_permittivity": 2.49, "refractive_index_at_589_nm": 1.6, "refractive_index_at_589_nm_by_polarisation": {"at 46° from a": 1.57, "at 28° from b": 1.6, "at 47° from a": 1.62}, "birefringence_at_long_wavelengths": 0.034, "birefringence_at_589_nm": 0.048, "abbe_number": 35, "onset_of_direct_absorption_at_1_per_μm_eV": 3.37, "onset_above_band_gap_eV": 0.01, "onset_of_direct_absorption_at_10_per_μm_eV": 3.49, "direct_absorption_at_589_nm_per_μm": 0, "efficiency_of_an_ideal_solar_cell_0.5_μm_thick_by_direct_absorption_percent": 1.3}, "structure": {"cell": {"a": 5.369, "b": 7.092, "c": 7.546, "alpha": 64.74, "beta": 70.57, "gamma": 72.73}, "sites": [["Ra", "1a", 0, 0, 0], ["Ra", "1a", 0.4161, 0.5859, 0.5344], ["Cu", "1a", 0.6506, 0.0189, 0.5985], ["V", "1a", 0.2041, 0.295, 0.2708], ["V", "1a", 0.7512, 0.5731, 0.9334], ["F", "1a", 0.0915, 0.409, 0.0063], ["F", "1a", 0.1712, 0.5745, 0.2616], ["F", "1a", 0.2554, 0.0206, 0.2667], ["F", "1a", 0.3052, 0.182, 0.5314], ["F", "1a", 0.4391, 0.7263, 0.8357], ["F", "1a", 0.5387, 0.1315, 0.8035], ["F", "1a", 0.5795, 0.3181, 0.1189], ["F", "1a", 0.6775, 0.697, 0.1262], ["F", "1a", 0.738, 0.8871, 0.4131], ["F", "1a", 0.8405, 0.2919, 0.4104], ["F", "1a", 0.8725, 0.4458, 0.7356], ["F", "1a", 0.9397, 0.8132, 0.7348]], "relaxed_in": "r²SCAN+U (U = 1 eV on V)", "starting_structure": "a guess, made by putting other elements into another crystal's structure, with its cell estimated from like compounds, by learned potentials and a fit to DFT's volumes"}, "ground_state": {"method": "r²SCAN+U", "program": "dft", "energy_above_hull_meV_per_atom": 0, "magnetic_order": "antiferromagnetic"}, "notes_on_the_results": {"notes": ["Every transition is moved up by 2.26 eV, which makes the least direct gap 3.37 eV, as in HSE06. That is also its band gap, to within 0.02 eV.", "The transition across r²SCAN+U's least direct gap is forbidden or nearly so: its Kane energy 2|p|²/m is under 0.01 eV. No transition at that point up to 3.0 eV higher has a mean Kane energy of 1 eV.", "Some polarisation reaches 1 per μm at 3.37 eV, and each has done so by 4.30 eV. But they don't all reach it at once until 6.71 eV.", "Up to 10 eV, the mean ε₂, smoothed by 0.1 eV, has peaks of 0.62 at 3.5 eV, 0.20 at 4.9 eV and 0.77 at 7.7 eV.", "The shift exceeds the gap that it corrects, so the strength of the absorption near the edge is uncertain. Where that absorption is strong, the index is uncertain too, even at long wavelengths. In a magnet one shift for all transitions is crude, and those within an ion's own shell, which colour many such crystals, are missing.", "The remaining notes are on the crystal's structure and ground state.", "The crystal has moments on Cu, which has no U, and in our tests on such compounds the gap in r²SCAN+U was typically a third of HSE06's."]}, "run_times": {"this_property": ["HSE06 single point with band energies (34 atoms, 12 k-points, bands at 3 k-points, spin-polarised): 2.5 min on 32 vCPUs (Intel Xeon).", "r²SCAN+U single point with independent-particle optics, 2 runs (34 atoms, 96 k-points, spin-polarised): 13 min (1 k-point for the optics, 84 empty bands) and 36 min (143 empty bands, k·p interpolation between the k-points) on 16 vCPUs.", "Together these used 14 vCPU-hours."]}}